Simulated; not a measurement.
{"formula": "TiS2", "space_group": "Fd-3m", "property": "Seebeck coefficient against doping and temperature", "of": {"carriers": "holes"}, "method": {"name": "Boltzmann equation at a constant relaxation time, on r²SCAN's bands with spin–orbit coupling", "program": "The DFT code and BoltzTraP2 26.3.1", "known_error": "In our tests on six undoped semimetals at 300 K, it had the wrong sign in four, and missed the measured coefficients by 9 to 177 μV/K. In later tests with the DFT code on ScAs and WSi₂, whose bands overlap by over 1 eV, it had the right signs, and missed their small coefficients by up to 7 μV/K. In our tests on 18 doped crystals with gaps under 1 eV in r²SCAN, it missed 76 measured coefficients by 24 μV/K in the median, and nine in ten by under 100."}, "notes": ["BoltzTraP2 interpolated the bands from 65 k-points that symmetry leaves distinct, and misses further points near the edges by about 3 meV.", "Each mass is that of one parabolic band with as many holes and the same conductivity or Seebeck coefficient. Those are of the holes alone, and count the undoped crystal's own among them.", "While one sign of carrier conducts, the coefficient depends on how the relaxation time changes with energy, and not on its length. The second set of values has scattering in proportion to the density of states, which in doped crystals missed measurements by more, nearly always falling short, and sometimes had the wrong sign.", "Doping only moves the Fermi level in the static crystal's bands, which is crude at 10²¹ per cm³. Phonon drag and polarons are left out, and whether the crystal can be so doped or so heated isn't calculated.", "The remaining notes are on the crystal's structure and ground state.", "A real form can lie above another if it is made at high pressure or temperature. DFT can also misrank two forms, as r²SCAN puts rutile above anatase, and hcp Co above bcc."], "caution": "Some of these results are doubtful; see the notes after them.", "structure": {"origin_choice": 2, "cell": {"a": 9.813}, "sites": [["Ti", "16c", 0, 0, 0], ["S", "32e", 0.2473, 0.2473, 0.2473]], "relaxed_in": "r²SCAN", "starting_structure": "a calculated one from the Materials Project"}, "values": {"net_doping_per_cm3": [1e+18, 1e+19, 1e+20, 1e+21], "seebeck_coefficient_microvolt_per_K": {"300 K": [-10, 32, 99, 58], "600 K": [0, 13, 109, 105], "900 K": [12, 18, 75, 136]}, "seebeck_coefficient_with_scattering_by_density_of_states_microvolt_per_K": {"300 K": [-25, -2, 16, 30], "600 K": [-35, -32, -1, 46], "900 K": [-30, -29, -16, 50]}, "conductivity_over_relaxation_time_1e18_per_ohm_m_s": {"300 K": [2.0, 2.0, 4.9, 32], "600 K": [4.9, 4.9, 5.9, 31], "900 K": [8.9, 8.9, 9.4, 31]}, "undoped_seebeck_coefficient_microvolt_per_K": {"300 K": -15, "600 K": -2, "900 K": 11}, "undoped_seebeck_coefficient_with_scattering_by_density_of_states_microvolt_per_K": {"300 K": -27, "600 K": -35, "900 K": -30}, "undoped_conductivity_over_relaxation_time_1e18_per_ohm_m_s": {"300 K": 2.0, "600 K": 4.9, "900 K": 8.9}, "undoped_carriers_of_each_sign_per_cm3": {"300 K": 1.3e+19, "600 K": 5e+19, "900 K": 1.2e+20}, "fermi_level_below_the_valence_band_top_eV": {"300 K": [-0.01, 0.0, 0.07, 0.24], "600 K": [-0.02, -0.01, 0.03, 0.23], "900 K": [-0.03, -0.03, 0.01, 0.2]}, "conductivity_mass_in_electron_masses": {"300 K": [0.43, 0.44, 0.59, 0.89], "600 K": [0.67, 0.67, 0.72, 0.9], "900 K": [0.81, 0.81, 0.83, 0.93]}, "seebeck_mass_in_electron_masses": {"300 K": [0.76, 0.76, 0.85, 2.0], "600 K": [1.1, 1.2, 1.3, 1.9], "900 K": [1.5, 1.5, 1.6, 1.9]}, "highest_power_factor_over_relaxation_time_1e10_W_per_m_K2_s": {"300 K": 11, "600 K": 34, "900 K": 57}, "doping_at_that_power_factor_per_cm3": {"300 K": 8e+20, "600 K": 1e+21, "900 K": 1e+21}, "seebeck_coefficient_at_that_power_factor_microvolt_per_K": {"300 K": 66, "600 K": 105, "900 K": 136}, "with_a_coefficient_of_at_least_100_microvolt_per_K": {"highest_power_factor_over_relaxation_time_1e10_W_per_m_K2_s": {"300 K": 4.7}, "doping_at_that_power_factor_per_cm3": {"300 K": 9e+19}, "seebeck_coefficient_at_that_power_factor_microvolt_per_K": {"300 K": 100}}, "gap_of_these_bands_eV": 0.02}, "ground_state": {"method": "r²SCAN", "program": "dft", "energy_above_hull_meV_per_atom": 17, "magnetic_order": "none"}, "notes_on_the_results": {"notes": ["The undoped crystal's own electrons and holes change the coefficient by 10 μV/K or more up to 10¹⁹ per cm³ at 300 K, up to 10²⁰ at 600 K and up to 10²⁰ at 900 K, and the second set's often at heavier doping and lower temperature too. Those values, of which some even have their sign reversed, hang on the gap, and on giving electrons and holes the same relaxation time. r²SCAN usually makes a gap too narrow. HSE06 gives these bands a gap of 0.23 eV.", "The bands have a gap of 0.02 eV, against an overlap of 0.07 eV without spin–orbit coupling. A narrow gap or an overlap can change much with the method, and these results with it.", "Within 0.3 eV of their top, the valence bands have maxima at a point near k = (0.17, 0, 0) (6 valleys). Here k is in the reciprocal axes of the conventional cell. Valleys with a barrier of under 15 meV between them count as one.", "If the real crystal has a gap, even HSE06 may leave it too narrow or closed, since the structure was relaxed without one, which can move the bonds that set it.", "The undoped values hang on the gap, and the coefficient above all on the assumption that electrons and holes have the same relaxation time. At 900 K the two sets disagree even in its sign, so the bands alone don't settle it.", "The highest power factor is sought among the dopings of 10¹⁷ to 10²¹ per cm³ that give the coefficient the carriers' own sign, and leave the Fermi level within 0.5 eV of the gap. At 600 and 900 K it is still rising at one of those limits. At 300 K its coefficient is under 100 μV/K in size, so the carriers' own conduction of heat would leave a poor thermoelectric.", "The remaining notes are on the crystal's structure and ground state.", "The crystal lies 17 meV per atom above another structure of this formula, one from the Materials Project in space group P-3m1.", "The ground state's bands, in r²SCAN, touch or overlap only slightly, and that functional can close a real gap."]}, "run_times": {"this_property": ["r²SCAN+SOC single point with band energies, 4 runs (12 atoms, 6×6×6 k-mesh): from 7 s (bands at 16 k-points) to 13 s (bands at 48 k-points) on 16 vCPUs (AMD EPYC), summing to 37 s.", "BoltzTraP2, band interpolation and Boltzmann transport (12 atoms, 9 bands, 65 irreducible k-points): 6 s on 4 vCPUs (AMD EPYC).", "BoltzTraP2, band interpolation and search for valleys (12 atoms, 9 bands, 65 irreducible k-points): 5 s on 4 vCPUs (AMD EPYC).", "Together these used 11 vCPU-minutes."]}}